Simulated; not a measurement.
{"formula": "CdCrF6", "space_group": "R-3", "property": "infrared spectrum", "method": {"name": "r²SCAN+U (U = 1 eV on Cr), from the harmonic vibrations at Γ and the Born charges, with those charges from Berry phases, and with the electronic permittivity in HSE06", "program": "dft", "known_error": "In our tests of r²SCAN on 200 measured infrared and Raman lines of 41 crystals, half of the frequencies were within 1.6% and nine in ten within 7%, soft ones worst, but no intensity was compared with a measurement; none of those tests was on a magnet."}, "notes": ["In our tests HSE06's electronic permittivity was 5% below the measured one in MnO, and 7 to 25% below PBEsol+U's in four oxides.", "By symmetry, the optical modes are 3Ag + 3Eg, seen in Raman spectra alone; and 4Au + 4Eu, seen in infrared spectra alone.", "Only a few kinds of bond are examined in naming a mode's motion, so it may also stretch others.", "The lines are at their harmonic, transverse frequencies. Stability away from Γ wasn't calculated. Intensities are areas, averaged over directions and for a mole of the formula as it's written. A relative one has the largest as 100, and is null where symmetry forbids the line. Brackets give the direction of the field that is absorbed. Only the main shares of the kinetic energy are given.", "The remaining notes are on the crystal's structure and ground state.", "In our tests on five chlorides and bromides, the gap in r²SCAN with a U was up to 1.5 eV too narrow. We have tested no fluoride, whose gap may be several eV too narrow.", "r²SCAN+U can choose the wrong magnetic order, or give one to a crystal that really has none."], "caution": "The crystal's structure or ground state is in some doubt; see the notes after the results.", "values": {"infrared_active_lines": 8, "strongest_line_cm-1": 572, "its_intensity_km_per_mol": 1642, "total_intensity_km_per_mol": 3041, "highest_polar_longitudinal_frequency_cm-1": 714, "lines": [{"frequency_cm-1": 116, "symmetry": "Eg", "relative_intensity": null, "raman_active": true, "kinetic_energy": "F 100%", "motion": "turns CrF₆ groups"}, {"frequency_cm-1": 125, "symmetry": "Eu (⊥ c)", "relative_intensity": 10, "raman_active": false, "kinetic_energy": "F 62%, Cd 35%"}, {"frequency_cm-1": 134, "symmetry": "Au (∥ c)", "relative_intensity": 7, "raman_active": false, "kinetic_energy": "F 49%, Cd 47%"}, {"frequency_cm-1": 197, "symmetry": "Eu (⊥ c)", "relative_intensity": 3, "raman_active": false, "kinetic_energy": "F 68%, Cd 20%", "motion": "bends CrF₆ groups"}, {"frequency_cm-1": 199, "symmetry": "Ag", "relative_intensity": null, "raman_active": true, "kinetic_energy": "F 100%", "motion": "turns CrF₆ groups"}, {"frequency_cm-1": 270, "symmetry": "Au (∥ c)", "relative_intensity": 5, "raman_active": false, "kinetic_energy": "F 87%", "motion": "bends CrF₆ groups"}, {"frequency_cm-1": 291, "symmetry": "Ag", "relative_intensity": null, "raman_active": true, "kinetic_energy": "F 100%", "motion": "bends CrF₆ groups"}, {"frequency_cm-1": 302, "symmetry": "Eg", "relative_intensity": null, "raman_active": true, "kinetic_energy": "F 100%", "motion": "bends CrF₆ groups"}, {"frequency_cm-1": 325, "symmetry": "Au (∥ c)", "relative_intensity": 0, "raman_active": false, "kinetic_energy": "F 64%, Cr 25%", "motion": "bends CrF₆ groups"}, {"frequency_cm-1": 360, "symmetry": "Eu (⊥ c)", "relative_intensity": 6, "raman_active": false, "kinetic_energy": "F 72%, Cr 23%", "motion": "bends CrF₆ groups"}, {"frequency_cm-1": 379, "symmetry": "Eg", "relative_intensity": null, "raman_active": true, "kinetic_energy": "F 100%", "motion": "stretches Cr–F antisymmetrically"}, {"frequency_cm-1": 572, "symmetry": "Eu (⊥ c)", "relative_intensity": 100, "raman_active": false, "kinetic_energy": "F 58%, Cr 42%", "motion": "stretches Cr–F antisymmetrically"}, {"frequency_cm-1": 577, "symmetry": "Au (∥ c)", "relative_intensity": 54, "raman_active": false, "kinetic_energy": "F 59%, Cr 41%", "motion": "stretches Cr–F antisymmetrically"}, {"frequency_cm-1": 630, "symmetry": "Ag", "relative_intensity": null, "raman_active": true, "kinetic_energy": "F 100%", "motion": "stretches Cr–F symmetrically"}]}, "structure": {"cell": {"a": 5.117, "c": 14.096}, "sites": [["Cd", "3a", 0, 0, 0], ["Cr", "3b", 0, 0, 0.5], ["F", "18f", -0.0015, 0.2898, 0.4247]], "relaxed_in": "r²SCAN+U (U = 1 eV on Cr)", "starting_structure": "a measured one from the Crystallography Open Database"}, "ground_state": {"method": "r²SCAN+U", "program": "dft", "energy_above_hull_meV_per_atom": 0, "magnetic_order": "ferromagnetic", "kind_of_order_is_decided_in_this_method": false}, "notes_on_the_results": {"notes": ["The Born charges, as means over directions and each element's atoms, are 2.69 for Cd, 4.26 for Cr and −1.16 for F. A line's dipole needn't follow from the mean Born charges, since their principal values run from −2.28 to −0.58 for F.", "The remaining notes are on the crystal's structure and ground state.", "The magnetic order is undecided, since the lowest states are too close to rank with confidence.", "The gap depends on the order: in r²SCAN+U and on the same k-points, another state, with opposed spins and no net moment, has a gap that is 0.11 eV wider."]}, "run_times": {"this_property": ["r²SCAN+U finite-difference Γ-point phonons with their ground state (8 atoms, 6×6×6 k-mesh, spin-polarised): 1.9 min on 16 vCPUs (AMD EPYC).", "r²SCAN+U single point with Berry-phase polarisation, 9 runs (8 atoms, 8×8×8 k-mesh, spin-polarised): 8 to 36 s each on 16 vCPUs (AMD EPYC), summing to 4.3 min.", "HSE06 single point (8 atoms, 98 k-points, spin-polarised): 71 s on 16 vCPUs (AMD EPYC).", "HSE06 DFPT permittivity and Born charges with their ground state (8 atoms, 98 k-points, further k-points of its own for the field's response, spin-polarised): 82 s on 32 vCPUs (AMD EPYC).", "Together these used 2.7 vCPU-hours."]}}